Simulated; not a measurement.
{"formula": "RbCl", "space_group": "Pm-3m", "property": "refractive index and optical absorption", "method": {"name": "r²SCAN+rVV10 by independent particles, moved to HSE06's gap, without excitons, local fields, phonons or spin–orbit coupling", "program": "dft", "known_error": "In our tests on 54 crystals with direct gaps over 1.2 eV, it missed the refractive index measured below the gap by 3% on average, while Abbe numbers were about a quarter too high, and absorption near the edge was often only half the measured."}, "notes": ["The onsets rest on HSE06's gap, which is too narrow in such halides, and leave out excitons, which lower a real edge and so take back part of that error. In our tests on five, that gap lay from 1.5 eV under the measured edge of absorption to 0.3 above it.", "The remaining notes are on the crystal's structure and ground state.", "The gap of a halide in r²SCAN+rVV10 is typically 25 to 35% too narrow, by our tests."], "structure": {"cell": {"a": 3.886}, "sites": [["Rb", "1a", 0, 0, 0], ["Cl", "1b", 0.5, 0.5, 0.5]], "relaxed_in": "r²SCAN+rVV10", "starting_structure": "a calculated one from the Materials Project"}, "values": {"refractive_index_at_long_wavelengths": 1.64, "electronic_permittivity": 2.69, "refractive_index_at_589_nm": 1.66, "abbe_number": 52, "onset_of_direct_absorption_at_1_per_μm_eV": 6.61, "onset_above_band_gap_eV": 0.11, "onset_of_direct_absorption_at_10_per_μm_eV": 7.44, "direct_absorption_at_589_nm_per_μm": 0, "efficiency_of_an_ideal_solar_cell_0.5_μm_thick_by_direct_absorption_percent": 0.0}, "measured": ["Measured on RbCl (phase not stated): electronic permittivity 2.2 (at 5 K or lower).", "Measured on RbCl (rock-salt, Fm-3m): electronic permittivity 2.18 (300 K).", "Measured on RbCl (rock-salt, Fm-3m): electronic permittivity 2.19 (square of optical refractive index).", "Measured on RbCl (Fm-3m): refractive index 1.494 (at 589 nm).", "Measured on RbCl (Fm-3m): refractive index 1.479 (at 2000 nm).", "Measured on RbCl (β, Fm-3m): refractive index 1.493 (at 589 nm)."], "ground_state": {"method": "r²SCAN+rVV10", "program": "dft", "energy_above_hull_meV_per_atom": 0, "magnetic_order": "none"}, "notes_on_the_results": {"notes": ["Every transition is moved up by 0.65 eV, which makes the least direct gap 6.59 eV, as in HSE06. The band gap in HSE06 is 6.50 eV, and without phonons nothing is absorbed between the two.", "The transition across r²SCAN+rVV10's least direct gap, at Γ, is allowed: its Kane energy 2|p|²/m is 8.50 eV, as a mean over polarisations. That is summed over the 3 transitions within about 0.03 eV of the lowest.", "Up to 14 eV, the mean ε₂, smoothed by 0.1 eV, has peaks of 5.1 at 8.9 eV and 5.3 at 11.5 eV."]}, "run_times": {"this_property": ["HSE06 single point with band energies (2 atoms, 5×5×5 k-mesh, bands at 2 k-points): 7 s on 16 vCPUs (AMD EPYC).", "r²SCAN+rVV10 single point with independent-particle optics, 2 runs (2 atoms, 7×7×7 k-mesh): 3 s (1 k-point for the optics, 8 empty bands) and 5 s (13 empty bands, k·p interpolation between the k-points) on 4 vCPUs (AMD EPYC).", "Together these used 2.4 vCPU-minutes."]}}